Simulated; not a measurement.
{"formula": "Li3Co(CO3)(PO4)", "space_group": "P2_1/m", "property": "electric field gradients and quadrupole couplings", "method": {"name": "r²SCAN+U (U = 2.3 eV on Co)", "program": "dft", "known_error": "In our tests on 74 crystals, none a known magnet or with a U, 83 quadrupole couplings lay typically 10% from the measured ones, but small ones can be far off, and in four salts with nearly degenerate d orbitals Fe's Mössbauer splittings were mostly 1.6 to 3 times too large."}, "notes": ["The gradients are for atoms at rest. Vzz is the tensor's principal value of largest size. A coupling is the size of eQVzz/h, for the isotope's tabulated quadrupole moment Q (Stone, IAEA, INDC(NDS)-0833, 2021). A site's number counts its element's sites in the structure's order.", "The gradients are those of the magnetic state, whose order, uneven filling of the orbitals or slight distortion can give a site a gradient or an asymmetry that the structure's symmetry forbids. Where it makes a site's atoms differ, the largest is given. An NQR line leaves out the hyperfine field of that order, which would split it.", "The remaining notes are on the crystal's structure and ground state.", "In our tests on oxides, the gap in r²SCAN with a U missed measured ones by 0.5 eV on average, and was about as often too wide as too narrow.", "r²SCAN+U can choose the wrong magnetic order, or give one to a crystal that really has none."], "caution": "Some of these results are doubtful; see the notes after them.", "values": {"sites": {"Li1": {"Vzz_1e21_V_per_m2": -0.21, "asymmetry": 0.51, "isotope": "7Li", "quadrupole_coupling_size_MHz": 0.2, "highest_NQR_line_MHz": 0.104}, "Li2": {"Vzz_1e21_V_per_m2": 0.105, "asymmetry": 0.66, "isotope": "7Li", "quadrupole_coupling_size_MHz": 0.101, "highest_NQR_line_MHz": 0.054}, "Co": {"Vzz_1e21_V_per_m2": -9.27, "asymmetry": 0.58, "Vzz_axis": "at 86° to its shortest bond (to O)", "isotope": "59Co", "quadrupole_coupling_size_MHz": 94.2, "highest_NQR_line_MHz": 19.5}, "C": {"Vzz_1e21_V_per_m2": 3.09, "asymmetry": 0.08}, "P": {"Vzz_1e21_V_per_m2": 1.13, "asymmetry": 0.87}, "O1": {"Vzz_1e21_V_per_m2": 8.75, "asymmetry": 0.12, "isotope": "17O", "quadrupole_coupling_size_MHz": 5.42, "highest_NQR_line_MHz": 1.62}, "O2": {"Vzz_1e21_V_per_m2": 11.4, "asymmetry": 0.66, "isotope": "17O", "quadrupole_coupling_size_MHz": 7.03, "highest_NQR_line_MHz": 1.97}, "O3": {"Vzz_1e21_V_per_m2": 8.2, "asymmetry": 0.14, "isotope": "17O", "quadrupole_coupling_size_MHz": 5.08, "highest_NQR_line_MHz": 1.52}, "O4": {"Vzz_1e21_V_per_m2": 12.0, "asymmetry": 0.9, "isotope": "17O", "quadrupole_coupling_size_MHz": 7.43, "highest_NQR_line_MHz": 2.0}, "O5": {"Vzz_1e21_V_per_m2": 11.1, "asymmetry": 0.8, "isotope": "17O", "quadrupole_coupling_size_MHz": 6.85, "highest_NQR_line_MHz": 1.87}, "O6": {"Vzz_1e21_V_per_m2": 8.35, "asymmetry": 0.21, "isotope": "17O", "quadrupole_coupling_size_MHz": 5.17, "highest_NQR_line_MHz": 1.54}}}, "structure": {"cell": {"a": 4.926, "b": 6.35, "c": 8.402, "beta": 96.49}, "sites": [["Li", "2e", 0.2004, 0.25, 0.1036], ["Li", "4f", 0.2669, 0.5153, 0.7269], ["Co", "2e", 0.784, 0.25, 0.6688], ["C", "2e", 0.6706, 0.25, 0.9599], ["P", "2e", 0.2649, 0.25, 0.4095], ["O", "2e", 0.1614, 0.25, 0.5734], ["O", "2e", 0.4872, 0.25, 0.8361], ["O", "2e", 0.5817, 0.25, 0.4322], ["O", "2e", 0.5996, 0.25, 0.1023], ["O", "2e", 0.9207, 0.25, 0.933], ["O", "4f", 0.1585, 0.062, 0.3031]], "relaxed_in": "r²SCAN+U (U = 2.3 eV on Co)", "starting_structure": "a calculated one from the Materials Project"}, "ground_state": {"method": "r²SCAN+U", "program": "dft", "energy_above_hull_meV_per_atom": 52, "magnetic_order": "antiferromagnetic"}, "notes_on_the_results": {"notes": ["By Löwdin's projections, Co's d orbitals hold 7.23 electrons, and dxy + dx²−y² − (dxz + dyz)/2 − dz² is −0.35, with z along the axis of Vzz. These counts move charge from anions to cations, so they compare only between sites with like neighbours, and to about 0.03 electron. A positive imbalance makes Vzz more positive, but uneven p orbitals, which aren't counted, often outweigh it.", "Where the asymmetry is near 1, Vzz's sign and axis say little.", "The remaining notes are on the crystal's structure and ground state.", "The electrons with a U may settle in several states, and this is the lowest that a search found in this cell."]}, "run_times": {"this_property": ["r²SCAN+U single point with electric field gradients (52 atoms, 72 k-points, spin-polarised): 2.7 min on 16 vCPUs (Intel Xeon).", "r²SCAN+U single point (52 atoms, 72 k-points, spin-polarised): 3.5 min on 16 vCPUs (Intel Xeon).", "Together these used 1.7 vCPU-hours."]}}